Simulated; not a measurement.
{"formula": "AlAs", "space_group": "F-43m", "property": "the optical frequencies, with the atoms that move in each", "method": {"name": "lattice dynamics at Γ, starting from the crystal as relaxed in r²SCAN+D4", "program": "our DFT code", "run_in": "r²SCAN+D4", "as_run": ["Our DFT code calculated the vibrations at Γ from displacements in r²SCAN+D4, for the relaxed crystal."], "in_general": "The harmonic frequencies at the zone centre of the primitive cell are calculated in the ground state's own method and magnetic order, for a metal or an insulator. They leave out the longitudinal shift, anharmonicity and the rest of the zone, so they can't show that a crystal is stable. Against 15 or more crystals' measurements, r²SCAN's and HSE06's highest frequency was typically 2 or 3% off, more if soft. Our DFT code gives the force constants, or VASP the forces on displaced atoms, from which our own scripts take them. The scripts impose the crystal's symmetry and the acoustic sum rule, and find the modes."}, "notes": ["Our DFT code calculated the vibrations at Γ from displacements in r²SCAN+D4, for the relaxed crystal."], "values": {"lowest_optical_vibration_at_Γ_in_cm⁻¹": 362, "highest_vibration_at_Γ_without_the_longitudinal_shift_in_cm⁻¹": 362}, "structure": {"cell": {"a": 5.66}, "sites": [["Al", "4a", 0, 0, 0], ["As", "4c", 0.25, 0.25, 0.25]], "relaxed_in": "r²SCAN+D4", "starting_structure": "a measured one from the Crystallography Open Database"}, "notes_on_the_results": {"notes": ["Optical vibrations at Γ in cm⁻¹: 362 (×3). Its kinetic energy is 74% Al and 26% As. In a polar crystal these are the transverse frequencies.", "Each element's frequency in cm⁻¹, if one of its atoms moved in every primitive cell, all in step, with the other atoms held, as a root mean square over sites and directions: Al 310 and As 186. The root mean square of all the frequencies at Γ, with the three acoustic ones as zero, is 256 cm⁻¹."]}, "run_times": {"this_calculation": ["Our DFT code, r²SCAN+D4 finite-difference Γ-point phonons with their ground state (2 atoms, 7×7×7 k-mesh): 5 s on 4 vCPUs (Intel Xeon)."]}}